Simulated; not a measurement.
{"formula": "C3H6N8Na2O4", "space_group": "P-1", "property": "orbital make-up of the electronic states", "method": {"name": "r²SCAN+rVV10, with Löwdin's projections of the states", "program": "our DFT code", "known_error": "In our tests on 61 crystals, our DFT code and VASP agreed within 0.05 eV on a centre and 1 point on a share nine times in ten, but another choice of orbitals often changes a share by 10 to 60% of itself, and typically moves a centre by 0.1 eV, or by 0.3 for an early metal's d and 0.7 for a metal's p."}, "notes": ["Our DFT code projects the states on free atoms' orbitals, made orthogonal by Löwdin's method, and our own script averages over energy, so counts and shares are approximate.", "A shell's centre is the mean energy of the middle 80% of its filled states, over all its element's atoms, and its marks are the means around their 10% and 90% points. Its count includes its share of the bonds, so a formally empty shell has one too.", "Energies are from the valence-band top, and states are counted down to −12 eV. A shell may have gaps between its marks, so its centre is a mean and needn't be a level. Weight in a distant band can pull a mark far out, and the centre too.", "The shares of the highest filled and the lowest empty state are means over any states that are degenerate with them. Those within 0.3 eV can differ, since a flatter band nearby can outweigh that state.", "The rest of the states lies in shells that aren't named, such as most elements' outer s, or in no orbital, as between the atoms. Most metals' empty p shells aren't projected on, so their neighbours' counts and shares take in part of that weight.", "The remaining notes are on the crystal's structure and ground state.", "The gap in r²SCAN+rVV10 is typically 20 to 30% too narrow, by our tests."], "caution": "Some of these results are doubtful; see the notes after them.", "values": {"filled_shells": {"C 2p": {"electrons_per_atom": 2.4, "centre_eV": -5.54, "lower_mark_eV": -10.8, "upper_mark_eV": -0.4}, "O 2p": {"electrons_per_atom": 5.0, "centre_eV": -2.98, "lower_mark_eV": -6.8, "upper_mark_eV": -0.5}, "N 2p": {"electrons_per_atom": 3.3, "centre_eV": -3.15, "lower_mark_eV": -9.2, "upper_mark_eV": -0.5}, "H 1s": {"electrons_per_atom": 0.4, "centre_eV": -6.21, "lower_mark_eV": -7.5, "upper_mark_eV": -3.3}}, "shares_within_0.3_eV_of_the_valence_band_top_percent": {"N 2p": 45, "O 2p": 32, "C 2p": 17, "the rest": 5}, "shares_within_0.3_eV_of_the_conduction_band_bottom_percent": {"N 2p": 42, "C 2p": 33, "O 2p": 22, "the rest": 3}, "shares_of_the_highest_filled_state_percent": {"N 2p": 42, "O 2p": 39, "C 2p": 12, "the rest": 6}, "shares_of_the_lowest_empty_state_percent": {"N 2p": 39, "C 2p": 34, "O 2p": 23, "H 1s": 1, "the rest": 3}}, "structure": {"cell": {"a": 6.444, "b": 8.655, "c": 9.048, "alpha": 103.14, "beta": 91.44, "gamma": 105.41}, "sites": [["Na", "2i", 0.0792, 0.2111, 0.0638], ["Na", "2i", 0.4181, 0.2713, 0.375], ["C", "2i", 0.1864, 0.0654, 0.718], ["C", "2i", 0.2177, 0.956, 0.5754], ["C", "2i", 0.2462, 0.2445, 0.7365], ["O", "2i", 0.1085, 0.0063, 0.8226], ["O", "2i", 0.1433, 0.3868, 0.3019], ["O", "2i", 0.2607, 0.7776, 0.0335], ["O", "2i", 0.3838, 0.1242, 0.1242], ["N", "2i", 0.1894, 0.7939, 0.5629], ["N", "2i", 0.2243, 0.7341, 0.4209], ["N", "2i", 0.227, 0.3455, 0.869], ["N", "2i", 0.2698, -0.0041, 0.4435], ["N", "2i", 0.2721, 0.8546, 0.3494], ["N", "2i", 0.289, 0.4945, 0.8457], ["N", "2i", 0.3195, 0.331, 0.6335], ["N", "2i", 0.3443, 0.4869, 0.7039], ["H", "2i", 0.0128, 0.3399, 0.3483], ["H", "2i", 0.1739, 0.5069, 0.3379], ["H", "2i", 0.2663, 0.6659, 0.9757], ["H", "2i", 0.2699, 0.784, 0.1436], ["H", "2i", 0.3391, 0.0045, 0.0908], ["H", "2i", 0.5016, 0.1576, 0.0619]], "relaxed_in": "r²SCAN+rVV10", "starting_structure": "a measured one from the Crystallography Open Database"}, "ground_state": {"method": "r²SCAN+rVV10", "program": "our DFT code", "energy_above_hull_meV_per_atom": 222, "magnetic_order": "none"}, "notes_on_the_results": {"notes": ["What a shell has below the lowest energy that is counted, as in the 2s bands of N, O and F, is left out, so its count can be short. That limit may run through a band here, so the marks and centres of C 2p may depend on it."]}, "run_times": {"this_property": ["Our DFT code, r²SCAN+rVV10 single point with density of states (46 atoms, 36 k-points, 441-point k-mesh for the density of states): 1.9 min on 16 vCPUs (AMD EPYC)."]}}